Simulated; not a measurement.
{"formula": "ZrPdSn", "space_group": "F-43m", "property": "Raman spectrum", "method": {"name": "harmonic modes at Γ, from force constants, Born charges and Raman tensors by perturbation theory in r²SCAN, with Placzek's formula for a powder's areas at 532 nm and 300 K, off resonance", "program": "The DFT code, with our own scripts for the modes, their symmetries and their areas", "known_error": "In our tests on 40 insulators, half of 110 measured Raman lines were met within 1.4%, and nine in ten within 7%; the line of largest area was the one that is measured strongest in 8 of 10 crystals (whose spectra we took from memory), and no efficiency was set against a measured one."}, "notes": ["Strongest means of largest area. Widths aren't calculated, and a narrow line may stand taller.", "Stability away from Γ wasn't calculated.", "The values leave out spin–orbit coupling.", "The remaining notes are on the crystal's structure and ground state.", "In an intermetallic compound, boride, carbide or silicide of a transition metal, the gap in r²SCAN can be too wide as well as too narrow."], "caution": "Some of these results are doubtful; see the notes after them.", "values": {"lines_allowed_by_symmetry": 2, "strongest_line_cm-1": 195, "strongest_line_percent_of_area": 73, "strongest_line_efficiency_1e-9_per_cm_per_sr": 7300, "total_efficiency_1e-9_per_cm_per_sr": 9900, "lines": [{"frequency_cm-1": 173, "symmetry": "T2", "area_percent_of_strongest": 36, "kinetic_energy_and_motion": "Sn 62%, Zr 21%, Pd 17%"}, {"frequency_cm-1": 195, "symmetry": "T2", "area_percent_of_strongest": 100, "kinetic_energy_and_motion": "Zr 50%, Pd 50%"}], "optical_modes_by_where_symmetry_allows_them": {"Raman and infrared": "2T2"}, "mean_electronic_permittivity": 18.29}, "structure": {"cell": {"a": 6.357}, "sites": [["Zr", "4a", 0, 0, 0], ["Pd", "4c", 0.25, 0.25, 0.25], ["Sn", "4b", 0.5, 0.5, 0.5]], "relaxed_in": "r²SCAN", "starting_structure": "a calculated one from the Materials Project"}, "ground_state": {"method": "r²SCAN", "program": "dft", "energy_above_hull_meV_per_atom": 0, "magnetic_order": "none"}, "notes_on_the_results": {"notes": ["With a least direct gap of only 1.27 eV in r²SCAN, the Raman strengths are rough, and in our test a gap of 1.2 eV gave ZnO the wrong strongest line. They grow fast as a gap narrows, so any error in the gap shows in them, and a laser of 2.33 eV that is near the real gap, or above it, gives other strengths, by resonance.", "Polar modes are given at their transverse frequencies, with only the Raman area that is scattered within about 15 cm⁻¹ of those. Their longitudinal and oblique waves scatter at other frequencies, up to 215 cm⁻¹, and are left out of the lines, the total and the shares.", "The remaining notes are on the crystal's structure and ground state.", "Learned potentials relaxed some other structures of this formula and put them higher, and DFT didn't calculate them, so one may still be lower."]}, "run_times": {"this_property": ["r²SCAN DFPT Γ-point phonons, permittivity and Born charges with their ground state (3 atoms, 7×7×7 k-mesh, further k-points of its own for the field's response): 12 s on 4 vCPUs (AMD EPYC 9R45).", "r²SCAN DFPT Raman tensors and χ⁽²⁾ with their ground state (3 atoms, 5×5×5 k-mesh, 8×8×8 k-mesh for the density and further k-points of its own for the field's response): 38 s on 16 vCPUs (AMD EPYC).", "Together these used 11 vCPU-minutes."]}}